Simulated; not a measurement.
{"formula": "LiH2PO3", "space_group": "Pna2_1", "property": "elastic stiffness", "method": {"name": "r²SCAN, from the stresses under strains of about 1% with the atoms relaxed, at 0 K", "program": "dft", "known_error": "In our tests of r²SCAN on semiconductors and insulators without moments, the bulk modulus was typically 6% from the measured one (167 crystals), and the shear modulus 4%, mostly too high (57)."}, "notes": ["The constants are the independent ones, in Voigt's notation, with x along a and y in the plane of a and b.", "The first three moduli are a polycrystal's, as Hill's means of Reuss's and Voigt's bounds, and they give the sound speeds and the Debye temperature. The hydrostatic bulk modulus is a single crystal's, in the limit of zero pressure. The minimum conductivity is Cahill's estimate of what vibrations alone would carry in the same solid fully disordered, at high temperature, and isn't the crystal's.", "An elastically stable crystal can still have unstable vibrations.", "The remaining notes are on the crystal's structure and ground state.", "The gap in r²SCAN is typically 20 to 30% too narrow, by our tests."], "values": {"bulk_modulus_GPa": 30.7, "shear_modulus_GPa": 16.1, "young_modulus_GPa": 41.1, "poisson_ratio": 0.28, "elastically_stable": true, "elastic_constants_GPa": {"C11": 71.1, "C12": 18.5, "C13": 18.0, "C22": 41.2, "C23": 22.4, "C33": 50.7, "C44": 14.3, "C55": 15.9, "C66": 18.1}, "density_g_per_cm3": 2.03, "hydrostatic_bulk_modulus_GPa": 30.2, "bulk_modulus_bounds_GPa": [30.2, 31.2], "shear_modulus_bounds_GPa": [15.6, 16.6], "universal_anisotropy_index": 0.35, "bulk_over_shear_modulus": 1.91, "young_moduli_along_x_y_z_GPa": [61.2, 29.6, 37.5], "linear_compressibilities_along_x_y_z_per_TPa": [7.47, 15.3, 10.3], "longitudinal_sound_speed_km_per_s": 5.06, "transverse_sound_speed_km_per_s": 2.81, "mean_sound_speed_km_per_s": 3.13, "debye_temperature_K": 429, "minimum_lattice_thermal_conductivity_W_per_m_K": 1.3}, "measured": ["Measured: density 2.02 g/cm³ (single crystal)."], "structure": {"cell": {"a": 11.033, "b": 5.048, "c": 5.154}, "sites": [["Li", "4a", 0.0796, 0.0141, 0], ["H", "4a", 0.1282, 0.5762, 0.396], ["H", "4a", 0.1599, 0.5013, 0.8632], ["P", "4a", 0.1537, 0.32, 0.4836], ["O", "4a", 0.0693, 0.1218, 0.3614], ["O", "4a", 0.1229, 0.3337, 0.7852], ["O", "4a", 0.2124, 0.771, 0.9414]], "relaxed_in": "r²SCAN", "starting_structure": "a calculated one from the Materials Project"}, "ground_state": {"method": "r²SCAN", "program": "dft", "energy_above_hull_meV_per_atom": 2, "magnetic_order": "none"}, "run_times": {"this_property": ["r²SCAN relaxation in a fixed cell for the elastic constants, 7 runs (28 atoms, 64 k-points): from 18 s (5 steps) to 26 s (6 steps) on 16 vCPUs (AMD EPYC), summing to 2.6 min."]}}